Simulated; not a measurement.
{"formula": "NaMgRhF6", "space_group": "P-31c", "property": "refractive index and optical absorption", "method": {"name": "r²SCAN by independent particles, moved to HSE06's gap, without excitons, local fields, phonons or spin–orbit coupling", "program": "dft", "known_error": "In our tests on 54 crystals with direct gaps over 1.2 eV, it missed the refractive index measured below the gap by 3% on average, while Abbe numbers were about a quarter too high, and absorption near the edge was often only half the measured."}, "notes": ["If this gap lies between the filled and the empty d levels of Rh, excitations within that shell can absorb light far below it.", "The onsets share the error of HSE06's gap. In our tests on 13 compounds of Ru, Rh or Os without moments, to which it gave under 2.3 eV, HSE06's gap was always wider than the measured one, by 0.35 eV on average.", "Coordinates of k are in the reciprocal axes of the conventional cell.", "The remaining notes are on the crystal's structure and ground state.", "In our tests on compounds of Rh, Ir, Pd, Pt or Au with oxygen or a halogen, the gap in r²SCAN was typically 30 to 50% narrower than HSE06's, which may itself be too wide."], "caution": "Some of these results are doubtful; see the notes after them.", "values": {"refractive_index_at_long_wavelengths": 1.51, "electronic_permittivity": 2.29, "refractive_index_at_589_nm": 1.53, "refractive_index_at_589_nm_by_polarisation": {"across c": 1.54, "along c": 1.5}, "birefringence_at_long_wavelengths": 0.045, "birefringence_at_589_nm": 0.048, "abbe_number": 56, "onset_of_direct_absorption_at_1_per_μm_eV": 4.79, "onset_above_band_gap_eV": 0.06, "onset_of_direct_absorption_at_10_per_μm_eV": 7.75, "direct_absorption_at_589_nm_per_μm": 0, "efficiency_of_an_ideal_solar_cell_0.5_μm_thick_by_direct_absorption_percent": 0.0}, "structure": {"cell": {"a": 5.221, "c": 9.67}, "sites": [["Na", "2b", 0, 0, 0], ["Mg", "2c", "1/3", "2/3", 0.25], ["Rh", "2d", "2/3", "1/3", 0.25], ["F", "12i", 0.0012, 0.3551, 0.6407]], "relaxed_in": "r²SCAN", "starting_structure": "a calculated one from the Alexandria database"}, "ground_state": {"method": "r²SCAN", "program": "dft", "energy_above_hull_meV_per_atom": 8, "magnetic_order": "none"}, "notes_on_the_results": {"notes": ["Every transition is moved up by 1.92 eV, which makes the least direct gap 4.74 eV, as in HSE06. That is also its band gap, to within 0.02 eV.", "The transition across r²SCAN's least direct gap, at a point near k = (0.5, 0, 0.27), is forbidden or nearly so: its Kane energy 2|p|²/m is under 0.01 eV. No transition at that point up to 3.0 eV higher has a mean Kane energy of 1 eV.", "The polarisations' onsets lie close together: their spread, from where one reaches 1 per μm to where all do, is 0.05 eV.", "Up to 12 eV, the mean ε₂, smoothed by 0.1 eV, has peaks of 0.21 at 4.9 eV, 5.0 at 8.5 eV and 5.0 at 9.2 eV.", "Spin–orbit coupling, which is left out, narrows the band gap by 0.07 eV, and may move the onsets by as much."]}, "run_times": {"this_property": ["HSE06 single point with band energies (18 atoms, 48 k-points, bands at 6 k-points): 16 s on 16 vCPUs (AMD EPYC).", "r²SCAN single point with independent-particle optics (18 atoms, 75 k-points, 139 bands, k·p interpolation between the k-points): 53 s on 4 vCPUs (Intel Xeon).", "r²SCAN single point with independent-particle optics (18 atoms, 75 k-points, 1 k-point for the optics, 38 empty bands): 22 s on 4 vCPUs (Intel Xeon).", "Together these used 9.3 vCPU-minutes."]}}